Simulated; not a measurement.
{"formula": "C8H30N4O12P4", "space_group": "P-1", "property": "Bader charges", "method": {"name": "r²SCAN+rVV10, with Bader's analysis of the density", "program": "our DFT code", "known_error": "In our tests on over 100 crystals, our DFT code's and VASP's mean charges of an element differed by 0.01 e in the median, and by about 0.3 e at most, in perchlorates, where our DFT code's match a calculation with all the electrons."}, "notes": ["Sites are numbered by element in the order of the structure's list, and are given only where an element's atoms differ by 0.05 e or more.", "A Bader charge is not an oxidation state: in a salt it's usually smaller, and in an alloy it also counts how the atoms share the space.", "Our own script averages the atoms' charges, and gives any maximum of the density on a bond between two like atoms of a non-metal or metalloid to those atoms.", "The remaining notes are on the crystal's structure and ground state.", "In a crystal of molecules, the gap in r²SCAN+rVV10 was typically 35 to 45% narrower than by G₀W₀ in our tests."], "structure": {"cell": {"a": 5.647, "b": 8.02, "c": 10.493, "alpha": 72.51, "beta": 79.27, "gamma": 85.34}, "sites": [["C", "2i", 0.0797, 0.0762, 0.4586], ["C", "2i", 0.2734, 0.0499, 0.9049], ["C", "2i", 0.3103, 0.2327, 0.9129], ["C", "2i", 0.3675, 0.3726, 0.7752], ["H", "2i", 0.0293, 0.1928, 0.4919], ["H", "2i", 0.0172, 0.4821, 0.7545], ["H", "2i", 0.0581, 0.2976, 0.7198], ["H", "2i", 0.1234, 0.8453, 0.6962], ["H", "2i", 0.1138, 0.0098, 0.2793], ["H", "2i", 0.1217, 0.0484, 0.8545], ["H", "2i", 0.1585, 0.2249, 0.2561], ["H", "2i", 0.1484, 0.2765, 0.9712], ["H", "2i", 0.1867, 0.4744, 0.6039], ["H", "2i", 0.2686, 0.0433, 0.4651], ["H", "2i", 0.2339, 0.9604, 1.0069], ["H", "2i", 0.2666, 0.5394, 1.0105], ["H", "2i", 0.4333, -0.0001, 0.8507], ["H", "2i", 0.4583, 0.2283, 0.9676], ["H", "2i", 0.4929, 0.7545, 0.5109], ["P", "2i", 0.3801, 0.6971, 0.3404], ["P", "2i", 0.4449, 0.5807, 0.7972], ["O", "2i", 0.217, 0.8204, 0.2532], ["O", "2i", 0.2427, 0.6081, 0.9163], ["O", "2i", 0.2628, 0.5385, 0.4408], ["O", "2i", 0.3072, 0.4387, 0.1631], ["O", "2i", 0.4067, 0.7283, 0.6738], ["O", "2i", 0.4867, 0.196, 0.5901], ["N", "2i", 0.0548, 0.1189, 0.3138], ["N", "2i", 0.1472, 0.4104, 0.7092]], "relaxed_in": "r²SCAN+rVV10", "starting_structure": "a measured one from the Crystallography Open Database"}, "values": {"mean_charges_e": {"C": -0.14, "H": 0.31, "P": 3.63, "O": -1.51, "N": -1.17}, "charges_of_unlike_sites_e": {"C1": 0.3, "C2": -0.02, "C3": 0.01, "C4": -0.85, "H1": 0.07, "H2": 0.47, "H3": 0.5, "H4": 0.51, "H5": 0.53, "H6": 0.0, "H7": 0.5, "H8": 0.03, "H9": 0.55, "H10": 0.1, "H11": 0.04, "H12": 0.66, "H13": 0.02, "H14": 0.04, "H15": 0.67, "O1": -1.54, "O2": -1.47, "O3": -1.54, "O4": -1.54, "O5": -1.53, "O6": -1.47}, "mean_basin_volumes_Å3": {"C": 8.5, "H": 3.8, "P": 3.4, "O": 16.5, "N": 12.6}}, "ground_state": {"method": "r²SCAN+rVV10", "program": "our DFT code", "energy_above_hull_meV_per_atom": 79, "magnetic_order": "none"}, "run_times": {"this_property": ["Our DFT code, r²SCAN+rVV10 single point with Bader charges (58 atoms, 96 k-points): 27 s on 16 vCPUs (AMD EPYC)."]}}